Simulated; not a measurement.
{"formula": "HfSiO4", "space_group": "I4_1/amd", "property": "a dopant's or impurity's charge states, levels and formation energy", "of": {"defect": "Na on Si's site"}, "series": ["Guests on Si's site in HfSiO4 (I4_1/amd)", "Na on Si's site in different crystals"], "results": {"r²SCAN": {"method": {"name": "r²SCAN supercell at one k-point, searched from several starting structures in PBEsol, corrected for its size, and set against HSE06's band edges, with the energies of the states that are stable or nearly so from a larger supercell of 252 atoms", "program": "VASP 6.6.1 for the supercells and the alignment of the band edges, and our DFT code for the host's permittivities, gap in HSE06 and competing phases, with our own scripts for the search, the relaxations and the size correction", "known_error": "As it's run here, against 16 measured levels of s and p elements on a site (12 in Si or Ge), this method was 0.09 eV off on average, or 7% of the gap (34% at worst), where guessing mid-gap is 31% off. That passed our mark. It gave no value for 2 more. The tests of the method as it's run here weren't blind: the calculation, and our rules for which values count, were refined after results on those cases had been seen, though nothing was fitted to them. Formation energies were checked only for 8 interstitial 3d metals in Si, and were 0.43 eV (16%) from measured ones on average, and mostly too low.", "formation_energies": "They are VASP's, all raised by 0.21 eV, which is our DFT code's difference from it on single points at a charge of −3, each with its own elements. That is because VASP's PAW files here are lighter. At a charge of +2 the shifted energy still lies about 0.21 eV above our DFT code's."}, "values": {"host_band_gap_in_HSE06_eV": 7.25, "stable_charges": [3, 2, 1, 0, -2, -3], "transition_levels": [{"charges": "+3/+2", "below_conduction_band_eV": 6.37}, {"charges": "+2/+1", "above_valence_band_eV": 1.24, "below_conduction_band_eV": 6.0}, {"charges": "+1/0", "above_valence_band_eV": 1.73, "below_conduction_band_eV": 5.51}, {"charges": "0/-2", "above_valence_band_eV": 2.44, "below_conduction_band_eV": 4.81}, {"charges": "-2/-3", "above_valence_band_eV": 2.67, "below_conduction_band_eV": 4.58}], "formation_energy_with_fermi_level_at_valence_band_top_eV": {"+3": 3.23, "+2": 4.11, "+1": 5.35, "0": 7.08, "-1": 9.7, "-2": 11.95, "-3": 14.62}, "formation_energy_with_fermi_level_in_mid_gap_eV": 3.75, "growth_for_these_energies": {"favours_the_defect": "most", "chemical_potentials_from_elements_at_0_K_eV": {"Na": -2.61, "Si": -7.1}, "in_equilibrium_with": ["O₂ gas at 1000 K and 1 bar", "solid Na₂HfSi₂O₇", "solid HfO₂ from the Materials Project"]}, "unpaired_electrons": {"+3": 0, "+2": 1, "+1": null, "0": 1, "-2": 1, "-3": 0}, "capture_of_a_carrier": {"charge_before": -2, "captures": "electron", "zero_phonon_line_eV": 4.58, "relaxation_energy_eV": 1.62, "mean_phonon_energy_meV": 74, "huang_rhys_factor": null, "classical_barrier_to_nonradiative_capture_eV": 1.35, "emission_peak_if_radiative_eV": 2.96, "emission_width_at_300_K_eV": 0.86}, "further_charges_may_be_stable": true}, "bader_charges": {"method": "Bader's partition of r²SCAN's density in our DFT code, on VASP's structures and spins, in units of e. They are usually much smaller than formal charges.", "by_the_cell's_charge": {"+3": {"guest": 0.87, "atom_that_it_replaces": 3.32, "nearest_neighbours": [{"element": "O", "count": 7, "mean_charge": -0.98, "in_the_perfect_crystal": -1.53}]}, "+2": {"guest": 0.85, "atom_that_it_replaces": 3.32, "nearest_neighbours": [{"element": "O", "count": 5, "mean_charge": -0.95, "in_the_perfect_crystal": -1.53}]}, "+1": {"guest": 0.85, "atom_that_it_replaces": 3.32, "nearest_neighbours": [{"element": "O", "count": 5, "mean_charge": -1.06, "in_the_perfect_crystal": -1.53}]}, "0": {"guest": 0.85, "atom_that_it_replaces": 3.32, "nearest_neighbours": [{"element": "O", "count": 4, "mean_charge": -1.41, "in_the_perfect_crystal": -1.53}]}, "−2": {"guest": 0.86, "atom_that_it_replaces": 3.32, "nearest_neighbours": [{"element": "O", "count": 4, "mean_charge": -1.21, "in_the_perfect_crystal": -1.53}]}, "−3": {"guest": 0.84, "atom_that_it_replaces": 3.32, "nearest_neighbours": [{"element": "O", "count": 4, "mean_charge": -1.29, "in_the_perfect_crystal": -1.53}]}}}, "second_code": {"method": "Our DFT code repeated the stable states in r²SCAN as single points on VASP's structures and spins, with its own PAW files and its own energies of the elements. It then searched each for a lower electronic state, with the spin free and the atoms held. The structures, the band edges, any change in a larger supercell and any hydrogen-like estimate are taken from the first calculation, so those aren't checked.", "levels_above_valence_band": {"(+3/+2)": {"dft_eV": 0.86, "difference_as_percent_of_the_gap": -0.2}, "(+2/+1)": {"VASP_eV": 1.24, "dft_eV": 1.28, "difference_as_percent_of_the_gap": 0.5}, "(+1/0)": {"VASP_eV": 1.73, "dft_eV": 1.77, "difference_as_percent_of_the_gap": 0.5}, "(0/−2)": {"VASP_eV": 2.44, "dft_eV": 2.52, "difference_as_percent_of_the_gap": 1.2}, "(−2/−3)": {"VASP_eV": 2.67, "dft_eV": 2.62, "difference_as_percent_of_the_gap": -0.6}}, "formation_energy_from_the_elements_in_mid_gap": {"VASP_eV": 8.03, "dft_eV": 8.24, "difference_as_percent": 2.6}, "search_by_charge": {"+3": "It found no state more than 0.05 eV lower.", "+2": "It found no state more than 0.05 eV lower.", "+1": "It found no state more than 0.05 eV lower.", "0": "It found no state more than 0.05 eV lower.", "−2": "It found no state more than 0.05 eV lower.", "−3": "It found no state more than 0.05 eV lower."}}, "g0w0": {"method": "Our DFT code ran G₀W₀ from r²SCAN, without spin–orbit coupling, on the host's own cell, with a k-mesh of 3×3×3, and on the defect's closed shells, with the supercell's 96 sites and one k-point. A closed shell's quasiparticle gives the level with the atoms held, and our own code corrects that for the cell's size, taking its charge as a point. VASP's energy of the relaxation that follows is added where an electron leaves, and subtracted where one arrives. A level that takes several electrons at once is the mean of its steps. These levels weren't converged in the cell's size or checked against measurements, and a d or f level can depend strongly on the functional from which G₀W₀ starts.", "host's_gap_eV": 8.12, "levels": {"(+3/+2)": {"r²SCAN's_level_as_percent_of_HSE06's_gap": 12, "G₀W₀'s_level_above_its_valence_band_eV": 1.64, "as_percent_of_its_gap": 20, "steps": [{"from_charge": 3, "to_charge": 2, "G₀W₀'s_level_with_the_atoms_held_eV": 5.17, "r²SCAN's_relaxation_energy_eV": 3.42, "change_in_a_larger_supercell_eV": -0.11}]}, "(+2/+1)": {"r²SCAN's_level_as_percent_of_HSE06's_gap": 17, "G₀W₀'s_level_above_its_valence_band_eV": 1.2, "as_percent_of_its_gap": 15, "steps": [{"from_charge": 1, "to_charge": 2, "G₀W₀'s_level_with_the_atoms_held_eV": 0.33}]}, "(+1/0)": {"r²SCAN's_level_as_percent_of_HSE06's_gap": 24, "G₀W₀'s_level_above_its_valence_band_eV": 2.37, "as_percent_of_its_gap": 29, "steps": [{"from_charge": 1, "to_charge": 0, "G₀W₀'s_level_with_the_atoms_held_eV": 5.67, "r²SCAN's_relaxation_energy_eV": 3.21, "change_in_a_larger_supercell_eV": -0.09}]}, "(−2/−3)": {"r²SCAN's_level_as_percent_of_HSE06's_gap": 37, "G₀W₀'s_level_above_its_valence_band_eV": 2.65, "as_percent_of_its_gap": 33, "steps": [{"from_charge": -3, "to_charge": -2, "G₀W₀'s_level_with_the_atoms_held_eV": 1.67, "r²SCAN's_relaxation_energy_eV": 1.0, "change_in_a_larger_supercell_eV": -0.02}]}}}}, "HSE06": {"method": {"name": "HSE06 supercell at one k-point, with the atoms relaxed from where r²SCAN left them after a search in PBEsol, and also from where the other hybrid did, and from its own state with a further hole, and corrected for its size, with r²SCAN's changes of energy in a larger supercell of 252 atoms", "program": "Our DFT code, after the semilocal runs in VASP 6.6.1, with our own scripts for the search, the relaxations and the size correction", "known_error": "As it's run here, against 18 measured levels of s and p elements on a site (13 in Si or Ge), this method was 0.08 eV off on average, or 9% of the gap (36% at worst), and mostly too high, where guessing mid-gap is 32% off. That passed our mark. The tests of the method as it's run here weren't blind: the calculation, and our rules for which values count, were refined after results on those cases had been seen, though nothing was fitted to them."}, "values": {"host_band_gap_eV": 7.25, "stable_charges": [3, 2, 1, 0, -3], "further_charges_may_be_stable": true, "transition_levels": [{"charges": "+3/+2", "above_valence_band_eV": 1.1, "below_conduction_band_eV": 6.15}, {"charges": "+2/+1", "above_valence_band_eV": 1.25, "below_conduction_band_eV": 5.99}, {"charges": "+1/0", "above_valence_band_eV": 1.78, "below_conduction_band_eV": 5.46}, {"charges": "0/-3", "above_valence_band_eV": 2.64, "below_conduction_band_eV": 4.6}]}}, "DD-RSH-CAM": {"method": {"name": "DD-RSH-CAM supercell at one k-point, with the atoms relaxed from where r²SCAN left them after a search in PBEsol, and also from where the other hybrid did, and corrected for its size, with r²SCAN's changes of energy in a larger supercell of 252 atoms", "program": "Our DFT code, after the semilocal runs in VASP 6.6.1, with our own scripts for the search, the relaxations and the size correction", "known_error": "As it's run here, against 16 measured levels of s and p elements on a site (13 in Si or Ge), this method was 0.10 eV off on average, or 10% of the gap (42% at worst), and mostly too high, where guessing mid-gap is 31% off. That passed our mark. It gave no value for 2 more. The tests of the method as it's run here weren't blind: the calculation, and our rules for which values count, were refined after results on those cases had been seen, though nothing was fitted to them."}, "values": {"host_band_gap_eV": 8.89, "stable_charges": [3, 2, 1, 0, -2, -3], "transition_levels": [{"charges": "+3/+2", "above_valence_band_eV": 2.09, "below_conduction_band_eV": 6.8}, {"charges": "+2/+1", "above_valence_band_eV": 2.31, "below_conduction_band_eV": 6.58}, {"charges": "+1/0", "above_valence_band_eV": 2.78, "below_conduction_band_eV": 6.11}, {"charges": "0/-2", "above_valence_band_eV": 3.68, "below_conduction_band_eV": 5.22}, {"charges": "-2/-3", "above_valence_band_eV": 3.68, "below_conduction_band_eV": 5.21}], "further_charges_may_be_stable": true}}}, "formation_energy_from_the_elements_in_mid_gap": {"about": "The guest comes from its element at 0 K, and any atom that it replaces returns to its own, so no compound limits their chemical potentials. The Fermi level is in the middle of HSE06's gap, and each method has its own lowest charge there. The elements have r²SCAN's structures and magnetic orders in each method, but for weak moments and moves worth under 0.05 eV, and any change that r²SCAN found in a larger supercell is added in each, unless the notes on HSE06 say otherwise. Unless it's noted otherwise, the r²SCAN and rev-vdW-DF2 values are VASP's, shifted by our DFT code's difference from it on single points in r²SCAN. The HSE06 value comes from the same code and supercells as its levels, with no dispersion forces. The rev-vdW-DF2 value comes from single points in VASP on r²SCAN's structures and spins, at each charge within 0.5 eV of the lowest in r²SCAN. HSE06's and rev-vdW-DF2's formation energies haven't been checked against measurements. The shift of VASP's values is 0.21 eV upwards.", "r²SCAN": {"program": "VASP, shifted towards our DFT code", "charge": -3, "energy_eV": 8.24}, "HSE06": {"program": "our DFT code", "charge": -3, "energy_eV": 8.5, "by_charge_with_fermi_level_at_valence_band_top_eV": {"+3": 7.29, "+2": 8.39, "+1": 9.65, "0": 11.43, "−3": 19.36}}, "rev-vdW-DF2": {"program": "VASP, shifted towards our DFT code", "charge": -3, "energy_eV": 8.21}, "agreement": {"on_the_sign": "they agree", "spread_eV": 0.29, "spread_as_percent_of_the_mean_size": 3}}, "explaining_quantities": {"about": "These are for the first supercell, and the charges that came out stable, except those whose energy is only an estimate. Each functional relaxes from the last one's structure, and stops once it's predicted to gain under 8 meV more (16 in r²SCAN, after its first step), so distances may be a few hundredths of an Å off its own minimum, or still the last one's. One k-point can split bonds that should be equal, by as much as 6% for a soft centre in a narrow gap, and so a splitting of that size doesn't show a real distortion. A guest's move off its site may be false too. Orbitals are Kohn–Sham ones at the supercell's one k-point, which misses the band edges, and count from that functional's own valence-band top with no correction for the cell's charge, so they aren't transition levels. The nearest atoms needn't all be bonded.", "host_band_edges_on_r²SCAN's_structure_with_the_mean_potentials_aligned": {"r²SCAN": {"valence_band_top_eV": 0.0, "conduction_band_bottom_eV": 5.95}, "HSE06": {"valence_band_top_eV": -0.82, "conduction_band_bottom_eV": 6.43}}, "host_static_permittivity_in_r²SCAN_principal_values": [11.6, 11.6, 11.6], "r²SCAN": {"moments_and_shares": "within VASP's atomic spheres", "nearest_atoms_of_the_replaced_atom_Å": {"O": [1.63, 1.63, 1.63, 1.63]}, "by_charge": {"+3": {"nearest_atoms_Å": {"O": [2.16, 2.2, 2.23, 2.24, 2.29, 2.45, 2.46, 2.68], "Si": [2.7]}, "guest_off_its_site_Å": 1.69, "largest_move_of_a_host_atom_Å": 1.38, "the_cell's_moment_μB": 0, "highest_filled_orbital": {"eV": 0.51, "percent_on_the_guest": 0}, "lowest_empty_orbital": {"eV": 3.57, "percent_on_the_guest": 0}}, "+2": {"nearest_atoms_Å": {"O": [2.05, 2.06, 2.11, 2.16, 2.29, 2.56]}, "guest_off_its_site_Å": 1.76, "largest_move_of_a_host_atom_Å": 1.47, "the_cell's_moment_μB": 1, "moment_on_the_guest_μB": 0.0, "highest_filled_orbital": {"eV": 0.41, "percent_on_the_guest": 1}, "lowest_empty_orbital": {"eV": 1.12, "percent_on_the_guest": 1}}, "+1": {"is_settled": false, "nearest_atoms_Å": {"O": [2.0, 2.05, 2.17, 2.2, 2.33]}, "guest_off_its_site_Å": 1.61, "largest_move_of_a_host_atom_Å": 1.54, "the_cell's_moment_μB": 0, "highest_filled_orbital": {"eV": 0.65, "percent_on_the_guest": 0}, "lowest_empty_orbital": {"eV": 3.5, "percent_on_the_guest": 0}}, "0": {"nearest_atoms_Å": {"O": [1.98, 1.98, 2.23, 2.26]}, "guest_off_its_site_Å": 1.46, "largest_move_of_a_host_atom_Å": 1.35, "the_cell's_moment_μB": 1, "moment_on_the_guest_μB": 0.0, "highest_filled_orbital": {"eV": 1.04, "percent_on_the_guest": 0}, "lowest_empty_orbital": {"eV": 2.75, "percent_on_the_guest": 0}}, "-2": {"nearest_atoms_Å": {"O": [1.98, 2.0, 2.0, 2.07]}, "guest_off_its_site_Å": 0.42, "largest_move_of_a_host_atom_Å": 0.71, "the_cell's_moment_μB": 1, "moment_on_the_guest_μB": 0.01, "highest_filled_orbital": {"eV": 0.6, "percent_on_the_guest": 1}, "lowest_empty_orbital": {"eV": 1.96, "percent_on_the_guest": 2}}, "-3": {"nearest_atoms_Å": {"O": [1.95, 1.95, 1.95, 1.96]}, "guest_off_its_site_Å": 0.01, "largest_move_of_a_host_atom_Å": 0.36, "the_cell's_moment_μB": 0, "highest_filled_orbital": {"eV": 0.75, "percent_on_the_guest": 2}, "lowest_empty_orbital": {"eV": 5.98, "percent_on_the_guest": 0}}}}, "HSE06": {"moments_and_shares": "Hirshfeld's and Voronoi's, in our DFT code", "nearest_atoms_of_the_replaced_atom_Å": {"O": [1.62, 1.62, 1.62, 1.62]}, "by_charge": {"+3": {"nearest_atoms_Å": {"O": [2.14, 2.19, 2.24, 2.24, 2.29, 2.44, 2.46]}, "guest_off_its_site_Å": 1.68, "largest_move_of_a_host_atom_Å": 1.39, "the_cell's_moment_μB": 0, "highest_filled_orbital": {"eV": 0.64, "percent_on_the_guest": 1}, "lowest_empty_orbital": {"eV": 5.62, "percent_on_the_guest": 0}}, "+2": {"nearest_atoms_Å": {"O": [2.06, 2.07, 2.13, 2.18, 2.21]}, "guest_off_its_site_Å": 1.68, "largest_move_of_a_host_atom_Å": 1.45, "the_cell's_moment_μB": 1, "moment_on_the_guest_μB": 0.01, "highest_filled_orbital": {"eV": 0.66, "percent_on_the_guest": 2}, "lowest_empty_orbital": {"eV": 3.03, "percent_on_the_guest": 2}}, "+1": {"nearest_atoms_Å": {"O": [1.98, 2.04, 2.17, 2.17, 2.34]}, "guest_off_its_site_Å": 1.62, "largest_move_of_a_host_atom_Å": 1.54, "the_cell's_moment_μB": 0, "highest_filled_orbital": {"eV": 0.82, "percent_on_the_guest": 1}, "lowest_empty_orbital": {"eV": 5.62, "percent_on_the_guest": 0}}, "0": {"nearest_atoms_Å": {"O": [1.96, 1.97, 2.24, 2.27]}, "guest_off_its_site_Å": 1.44, "largest_move_of_a_host_atom_Å": 1.37, "the_cell's_moment_μB": 1, "moment_on_the_guest_μB": 0.0, "highest_filled_orbital": {"eV": 1.16, "percent_on_the_guest": 0}, "lowest_empty_orbital": {"eV": 4.51, "percent_on_the_guest": 0}}, "-3": {"nearest_atoms_Å": {"O": [1.94, 1.95, 1.95, 1.95]}, "guest_off_its_site_Å": 0.01, "largest_move_of_a_host_atom_Å": 0.36, "the_cell's_moment_μB": 0, "highest_filled_orbital": {"eV": 0.73, "percent_on_the_guest": 3}, "lowest_empty_orbital": {"eV": 7.25, "percent_on_the_guest": 0}}}}, "DD-RSH-CAM": {"moments_and_shares": "Hirshfeld's and Voronoi's, in our DFT code", "nearest_atoms_of_the_replaced_atom_Å": {"O": [1.61, 1.61, 1.61, 1.61]}, "by_charge": {"+3": {"nearest_atoms_Å": {"O": [2.14, 2.18, 2.23, 2.24, 2.29, 2.42, 2.47]}, "guest_off_its_site_Å": 1.67, "largest_move_of_a_host_atom_Å": 1.4, "the_cell's_moment_μB": 0, "highest_filled_orbital": {"eV": 0.69, "percent_on_the_guest": 1}, "lowest_empty_orbital": {"eV": 7.51, "percent_on_the_guest": 0}}, "+2": {"nearest_atoms_Å": {"O": [2.03, 2.07, 2.11, 2.17, 2.22]}, "guest_off_its_site_Å": 1.7, "largest_move_of_a_host_atom_Å": 1.47, "the_cell's_moment_μB": 1, "moment_on_the_guest_μB": 0.01, "highest_filled_orbital": {"eV": 0.75, "percent_on_the_guest": 1}, "lowest_empty_orbital": {"eV": 5.47, "percent_on_the_guest": 2}}, "+1": {"nearest_atoms_Å": {"O": [1.99, 2.02, 2.18, 2.28, 2.38]}, "guest_off_its_site_Å": 1.51, "largest_move_of_a_host_atom_Å": 1.43, "the_cell's_moment_μB": 2, "moment_on_the_guest_μB": 0.01, "highest_filled_orbital": {"eV": 0.78, "percent_on_the_guest": 1}, "lowest_empty_orbital": {"eV": 5.7, "percent_on_the_guest": 2}}, "0": {"nearest_atoms_Å": {"O": [1.95, 1.96, 2.23, 2.26]}, "guest_off_its_site_Å": 1.45, "largest_move_of_a_host_atom_Å": 1.44, "the_cell's_moment_μB": 1, "moment_on_the_guest_μB": 0.0, "highest_filled_orbital": {"eV": 1.07, "percent_on_the_guest": 0}, "lowest_empty_orbital": {"eV": 6.83, "percent_on_the_guest": 0}}, "-2": {"nearest_atoms_Å": {"O": [1.95, 1.97, 1.97, 2.0]}, "guest_off_its_site_Å": 0.2, "largest_move_of_a_host_atom_Å": 0.54, "the_cell's_moment_μB": 1, "moment_on_the_guest_μB": 0.03, "highest_filled_orbital": {"eV": 0.6, "percent_on_the_guest": 1}, "lowest_empty_orbital": {"eV": 5.64, "percent_on_the_guest": 5}}, "-3": {"nearest_atoms_Å": {"O": [1.95, 1.95, 1.96, 1.96]}, "guest_off_its_site_Å": 0.01, "largest_move_of_a_host_atom_Å": 0.37, "the_cell's_moment_μB": 0, "highest_filled_orbital": {"eV": 0.65, "percent_on_the_guest": 2}, "lowest_empty_orbital": {"eV": 8.88, "percent_on_the_guest": 0}}}}}, "structure": {"host": {"relaxed_in": "r²SCAN", "relaxed_by": "our DFT code", "origin_choice": 2, "cell": {"a": 6.581, "c": 5.971}, "sites": [["Hf", "4a", 0, 0.75, 0.125], ["Si", "4b", 0, 0.25, 0.375], ["O", "16h", 0, 0.0654, 0.1948]], "starting_structure": "a measured one from the Crystallography Open Database"}, "defect_in_r²SCAN": {"supercell_vectors_Å": [[6.581, -6.581, 5.971], [6.581, 6.581, 5.971], [-6.581, -6.581, 5.971]], "the_16_nearest_atoms_from_the_guest_by_charge_Å": {"+3": [["O", -1.3, -0.15, -1.72], ["O", 0.04, 2.19, -0.18], ["O", 0.61, -1.31, 1.69], ["O", -1.61, -1.34, -0.8], ["O", 2.07, 0.07, -0.98], ["O", -1.12, 0.97, 1.95], ["O", -2.22, -0.96, 0.43], ["O", 2.16, 0.92, 1.29], ["Si", -1.18, 2.24, 0.92], ["Hf", 2.51, -1.17, 0.78], ["Hf", -1.29, -1.08, 2.55], ["Hf", 2.19, 2.23, -0.58], ["Si", 2.12, -1.11, -2.11], ["O", 0.82, -0.75, 3.05], ["O", -2.37, 2.22, -0.19], ["Hf", -1.18, 2.26, -2.07]], "+2": [["O", 0.06, -1.39, 1.51], ["O", -1.81, -0.3, -0.93], ["O", 2.1, 0.0, -0.21], ["O", -0.11, 2.09, 0.56], ["O", -1.82, -1.39, 0.03], ["O", 0.64, -1.19, -2.18], ["Si", 2.02, -1.23, -1.29], ["O", 0.75, 2.03, -1.7], ["Hf", -1.36, 2.25, -1.31], ["O", -2.47, -1.05, 1.21], ["Hf", 2.07, 2.13, 0.2], ["Hf", 2.1, -1.26, 1.74], ["Si", -1.31, 2.12, 1.68], ["O", 1.99, 0.86, 2.09], ["O", -1.27, 0.89, 2.73], ["O", 2.06, -2.44, -0.21]], "+1, not settled": [["O", -1.52, 0.28, -1.26], ["O", -0.08, -1.5, 1.39], ["O", 2.15, 0.08, -0.26], ["O", 0.02, 2.14, 0.5], ["O", -1.28, -1.89, 0.46], ["O", -0.94, -2.29, -0.84], ["O", 0.9, -1.02, -2.4], ["Si", 2.16, -1.12, -1.38], ["Si", -1.21, 2.17, 1.58], ["O", 0.88, 2.17, -1.8], ["Hf", -1.26, 2.21, -1.51], ["O", -1.21, 0.87, 2.58], ["Hf", 2.21, -1.17, 1.63], ["O", 2.1, 0.94, 2.01], ["Hf", 2.14, 2.23, 0.1], ["O", 2.14, -2.33, -0.3]], "0": [["O", -1.38, 0.37, -1.37], ["O", 0.27, -1.26, 1.5], ["O", 2.2, 0.19, -0.33], ["O", 0.15, 2.21, 0.43], ["O", -1.69, -1.82, 0.21], ["O", -1.24, -2.22, -1.0], ["O", 0.98, -1.01, -2.43], ["Si", 2.25, -1.03, -1.41], ["Si", -1.07, 2.27, 1.52], ["O", -1.08, 1.0, 2.55], ["Hf", 2.23, -1.07, 1.66], ["Hf", -1.12, 2.28, -1.57], ["O", 1.01, 2.3, -1.86], ["O", 2.24, 1.05, 1.96], ["O", 2.27, -2.25, -0.35], ["Hf", 2.25, 2.29, 0.04]], "-2": [["O", 0.0, -1.1, -1.64], ["O", -1.33, 0.46, 1.42], ["O", 1.33, 0.46, 1.42], ["O", 0.0, 1.65, -1.26], ["Hf", 0.0, 0.44, 2.97], ["Hf", 0.0, 0.54, -2.96], ["O", -1.2, -2.85, 0.49], ["O", 1.2, -2.85, 0.49], ["O", 0.0, -1.69, 2.68], ["Si", 0.0, -2.88, 1.59], ["O", -2.1, 0.44, -2.54], ["O", 2.1, 0.44, -2.54], ["O", -3.22, -0.81, -0.36], ["O", 3.22, -0.82, -0.36], ["Hf", 0.0, -3.07, -1.37], ["Si", -3.26, 0.42, -1.41]], "-3": [["O", 0.01, 1.34, -1.42], ["O", -1.35, -0.02, 1.42], ["O", 1.35, -0.03, 1.41], ["O", 0.0, -1.36, -1.41], ["Hf", 0.0, -0.01, 2.96], ["Hf", 0.0, -0.01, -2.96], ["O", 0.0, 2.1, 2.6], ["O", -2.11, -0.01, -2.61], ["O", 2.11, -0.01, -2.61], ["O", 0.0, -2.12, 2.61], ["O", -1.22, 3.25, 0.42], ["O", 1.23, 3.25, 0.42], ["O", -3.26, 1.21, -0.42], ["O", 3.26, 1.21, -0.42], ["O", -3.26, -1.24, -0.42], ["O", 3.26, -1.24, -0.42]]}}}, "notes": {"on all the methods": ["Charges from +3 to −3 were calculated, in a supercell of 96 atoms whose images lie 11.1 Å apart. There, at one mean-value k-point, away from Γ, VASP relaxed 103 defect structures with PBEsol, and then, with r²SCAN, the best at each charge that the defect held. A relaxation stops, often at its first step in the second functional, once it is predicted to gain under 4 meV more in the first or 8 meV in the second (16 after its first step), and that gain is counted. One that runs out of steps may have up to 50 meV left. The size correction (after Kumagai and Oba) uses a static permittivity of 11.6. Of the structures in PBEsol, 60 began from random distortions, at charges of +3, +2, +1, 0, −1, −2 and −3, and three of these came to no usable end. Where PBEsol left other forms near the best there, the lowest few were relaxed in r²SCAN too. Last, ten in PBEsol began from the best structure of a nearby charge. That stage found no clearly lower state that is counted. Since the first supercell's size can decide between close structures, two more of them, at a charge of +2, were relaxed in r²SCAN in a larger one too. No clearly lower state came of that.", "Only the nearest neighbours are listed, so longer bonds may be left out.", "Every value leaves out spin–orbit coupling, which in r²SCAN hardly changes the host's gap.", "The host was relaxed with its symmetry kept. On a coarser k-mesh that both codes took, VASP's gap with the supercell's PAW files differs from our DFT code's in HSE06 by −0.108 eV (−1.5%), and in DD-RSH-CAM by −0.195 eV (−2.2%). The conduction-band bottom is set by our DFT code's gap, so depths below it from VASP's cells would change by as much against VASP's own.", "DD-RSH-CAM's share of exact exchange comes from the electronic permittivity in r²SCAN, and wasn't made self-consistent. Fitted to the screening in the random-phase approximation on r²SCAN's bands, its inverse range is 1.49 Å⁻¹.", "The search can still miss a lower structure. In 91 settled defects of a random sample, twelve further random starting structures at each charge that they held lowered the least energy at some Fermi level by over 0.1 eV in 11, in r²SCAN's first supercell. The median of those falls was 0.4 eV (17% of the gap), and the largest 1.9 eV. Counting unstable charges too, 27 of 424 states fell by over 0.1 eV. This record's values include no such further random structures.", "To scale any error here, 0.1 eV is 1.4% of this crystal's gap in HSE06. The tests and other runs of ours that the methods' notes cite mostly used earlier builds of the programs."], "on r²SCAN": ["Aligned by the mean electrostatic potential, HSE06's valence-band top lies 0.82 eV below r²SCAN's, and its conduction-band bottom 0.48 eV above r²SCAN's, whose gap is 5.95 eV with the supercell's settings. Unless it is said below, a deep level stays put while those edges move, so its depth changes by that edge's shift.", "With r²SCAN, VASP also relaxed the states that are stable or nearly so in a larger supercell, of 252 atoms whose images lie 14.5 Å apart, and corrected them likewise. That changed their energies by +0.06 eV at +3, −0.04 eV at +2, −0.05 eV at +1, −0.13 eV at 0, +0.02 eV at −1, +0.02 eV at −2 and 0.00 eV at −3. The results include those changes, while the structures and the relaxation that follows a capture are the first cell's. Any other charge takes the change of the nearest one that was repeated. Counting from the valence-band top, the first cell alone gave (+3/+2) at 0.99 eV; (+2/+1) at 1.24 eV; (+1/0) at 1.82 eV; (0/−2) at 2.36 eV; (−2/−3) at 2.68 eV. A still larger cell might move (+3/+2) by up to as much again, either way.", "The level (0/−2) takes more than one electron at once (negative U), and there the charge −1 lies 0.18 eV higher.", "At a charge of −3, it has 4 O at 1.95 Å, where Si had 4 O at 1.62 Å. At a charge of −2, with one unpaired electron and 87% of the atoms' spin on two O, it has 4 O at 1.98 to 2.07 Å, where Si had 4 O at 1.62 Å, and lies 0.4 Å off the site, and one O atom has moved 0.7 Å away from the defect's site. At a charge of 0, with one unpaired electron and 62% of the atoms' spin on one O, it has 4 O at 1.98 to 2.26 Å, where Si had 4 O at 1.62 Å (of which 2 O are now 2.49 to 2.74 Å away), and lies 1.5 Å off the site, and one O atom has moved 1.4 Å off its site, and two O have formed a bond of 1.36 Å. At a charge of +1, it has 5 O at 2.00 to 2.33 Å, where Si had 4 O at 1.62 Å (of which 1 O is now 2.61 Å away), and lies 1.6 Å off the site, and one O atom has moved 1.5 Å off its site, and two O have formed a bond of 1.40 Å. At a charge of +2, with one unpaired electron and 71% of the atoms' spin on two O, it has 5 O at 2.05 to 2.29 Å, where Si had 4 O at 1.62 Å (of which 1 O is now 2.94 Å away), and lies 1.8 Å off the site, and one O atom has moved 1.5 Å towards the defect's site, and two O have formed a bond of 1.40 Å.", "At a charge of −2 the defect can capture an electron from the conduction-band bottom, which frees 4.58 eV. The atoms then move, by 5.7 amu^½ Å in mass-weighted distance, and give 1.62 eV to phonons, so the emission peaks at 2.96 eV. Of that relaxation, 0.26 eV is the correction for the cell's size, mostly for the ions' polarisation beyond it. The motion and its forces are only those within the cell. By the forces that set off that motion, the phonons' mean energy is 74 meV. That makes the band 0.82 eV wide at half its height in the cold, and 0.86 eV at 300 K. The two states' parabolas cross 1.4 eV up, which is the classical barrier to capture without light. Any error in HSE06's gap passes into these energies. Stiff modes rule the phonons' mean energy, and far softer ones the atoms' motion, so that Huang–Rhys factor can't be trusted. The electron is taken from its band's edge, though by this method it first traps itself in this crystal, by 0.55 eV, which would lower the zero-phonon line by as much. In our tests of an earlier version of this method in GaN, emission peaks were 0.15 to 0.9 eV too low, or 4 to 26% of its gap.", "The spin isn't settled, since in the first supercell, with two unpaired electrons the charge of +1 lies only about 0.01 eV higher than with none.", "O₂ is taken as no richer than at 1000 K and 1 bar, and all else is at 0 K. With the Fermi level less than 2.37 eV below the conduction-band bottom its energy is below zero, so it would form until it had pushed the Fermi level back.", "The supercell's shape and volume were held, and the strain around this Na reaches its images, so the formation energies may be too high or too low.", "The size correction reaches 1.7 eV in the first supercell, so the energy at a charge of −3 is less sure. Its structure at a charge of +3 isn't described here, and may differ by bonds that are broken or made. HSE06 often makes so wide a gap too narrow, by a few tenths of an eV or, in the widest, by over 2 eV, so levels may lie further from one edge or both than is given, and one just inside the true gap may be missed. The edges' error also passes into the formation energies of charged states, and of those with a shallow or localised carrier.", "The search didn't go past a charge of +3, at which two O are bonded to each other. Such a state can often take a further hole, so a higher charge may be stable.", "At a charge of +3, some of the holes are in a bond between the host's own O atoms. In r²SCAN the lowest such bond that we found in the perfect crystal, calculated likewise, has its own level (+2/0) 0.18 eV below the valence-band top. To move two of the defect's holes into one far away would cost 2.49 eV at +3. The perfect crystal wasn't tried with several such bonds, which may attract each other, so a level at which a second one forms may still be the host's.", "The chemical potentials rest on energies at 0 K in r²SCAN, by our DFT code, of the elements, the host and any competing phases, each relaxed within its symmetry and searched for lower magnetic states in small cells. Those phases were picked from lists of known and predicted crystals by earlier calculations and learned potentials' estimates, so one may have been missed. Unmeasured cells that seem to be only the host with a little of the guest weren't counted.", "Between the charges +3 and +2 this Na's Bader charge changes by only 0.02 e, so the carriers that make that difference probably lie mostly on the host's atoms.", "Between the charges +2 and +1 this Na's Bader charge changes by only 0.01 e, so the carriers that make that difference probably lie mostly on the host's atoms.", "Between the charges +1 and 0 this Na's Bader charge changes by only 0.01 e, so the carriers that make that difference probably lie mostly on the host's atoms.", "Between the charges 0 and −2 this Na's Bader charge changes by only 0.01 e, so the carriers that make that difference probably lie mostly on the host's atoms.", "Between the charges −2 and −3 this Na's Bader charge changes by only 0.02 e, so the carriers that make that difference probably lie mostly on the host's atoms.", "This Na has no valence electron left to give once the defect's charge is −3, so at +1 the further holes are on the host's atoms."], "on HSE06": ["Our DFT code then relaxed the perfect cell and twelve of the defect's structures in HSE06, on the same lattice. The perfect cell's atoms moved by up to 0.01 Å, which gained 0.07 eV, and the defect's structures were given the same moves beforehand. The valence-band top and the gap of 7.24 eV are HSE06's by our DFT code for the crystal's own cell, whose atoms were relaxed likewise, but on a k-mesh and with its symmetry kept. That hardly changed the gap.", "At each structure's end our DFT code searched for a lower electronic state, with the net spin free. The atoms were held in that search, so it can miss a state that is lower only once they have moved. For the states that count it found none more than 0.03 eV lower.", "At a charge of +1 the defect was also relaxed from the structure and spin that it first had in DD-RSH-CAM, which gave no clearly lower state that it holds tightly. At a charge of −2 the defect was also relaxed from the structure and spin that it first had in DD-RSH-CAM, which gave no clearly lower state that it holds tightly. At a charge of +1 the defect was also relaxed from this hybrid's state at a charge of 0, with a further hole put on another O nearby, which gave no clearly lower state with that hole trapped.", "With r²SCAN, VASP also relaxed the states that are stable or nearly so in a larger supercell, of 252 atoms whose images lie 14.5 Å apart, and corrected them likewise. That changed their energies by +0.06 eV at +3, −0.04 eV at +2, −0.05 eV at +1, −0.13 eV at 0, +0.02 eV at −1, +0.02 eV at −2 and 0.00 eV at −3. HSE06 wasn't run in that cell, and its energies at those charges are given the same changes. A still larger cell might move a level by up to as much again, either way. Any other charge takes the change of the nearest one that was repeated.", "As the Fermi level rises through the gap, the defect's charge goes from +3 to +2, then +1, then 0, then −3. (+3/+2) lies 1.10 eV above the valence-band top and 6.15 eV below the conduction-band bottom. (+2/+1) lies 1.25 eV above the valence-band top and 5.99 eV below the conduction-band bottom. (+1/0) lies 1.78 eV above the valence-band top and 5.46 eV below the conduction-band bottom. (0/−3) lies 2.64 eV above the valence-band top and 4.60 eV below the conduction-band bottom. It takes more than one electron at once (negative U), and there the charge −1 lies 0.24 eV higher and −2 lies 0.09 eV higher.", "Counting from the valence-band top, the study from r²SCAN's energies, in the same gap, has (+3/+2) at 0.88 eV; (+2/+1) at 1.24 eV; (+1/0) at 1.73 eV; (0/−2) at 2.44 eV; (−2/−3) at 2.67 eV.", "At a charge of −3, it has 4 O at 1.95 Å, where Si had 4 O at 1.62 Å. At a charge of 0, with one unpaired electron and 90% of the atoms' spin on two O, it has 4 O at 1.96 to 2.27 Å, where Si had 4 O at 1.62 Å (of which 2 O are now 2.49 to 2.72 Å away), and lies 1.4 Å off the site, and one O atom has moved 1.4 Å off its site, and two O have formed a bond of 1.30 Å. At a charge of +1, it has 5 O at 1.98 to 2.34 Å, where Si had 4 O at 1.62 Å (of which 1 O is now 2.65 Å away), and lies 1.6 Å off the site, and one O atom has moved 1.5 Å off its site, and two O have formed a bond of 1.37 Å. At a charge of +2, with one unpaired electron and 74% of the atoms' spin on one O, it has 5 O at 2.06 to 2.21 Å, where Si had 4 O at 1.62 Å (of which 1 O is now 2.82 Å away), and lies 1.7 Å off the site, and one O atom has moved 1.5 Å towards the defect's site, and two O have formed a bond of 1.40 Å. At a charge of +3, it has 7 O at 2.14 to 2.46 Å, where Si had 4 O at 1.62 Å, and lies 1.7 Å off the site, and 2 O atoms have moved 1.4 Å off their sites, and two O have formed a bond of 1.39 Å.", "At a charge of −1 it can rearrange, but the best such structure that was found misses being stable by 0.24 eV where it comes nearest: it has 4 O at 2.07 to 2.27 Å, where Si had 4 O at 1.62 Å, and lies 0.7 Å off the site, and one O atom has moved 1.3 Å away from the defect's site, and two O have formed a bond of 1.43 Å.", "The defect's own relaxation in HSE06 gained 0.11 eV at +3, 0.18 eV at +2, 0.08 eV at +1, 0.08 eV at 0, 0.07 eV at −1, 0.03 eV at −2 and 0.02 eV at −3.", "The following capture's numbers are only for information, and aren't settled, since one of its two states isn't counted as stable. At a charge of 0 the defect can capture an electron from the conduction-band bottom, which frees 4.36 eV. Of that relaxation, 0.35 eV is the correction for the cell's size, mostly for the ions' polarisation beyond it. The motion and its forces are only those within the cell. An atom moves by 1.5 Å or more, even to the nearest copy of the final structure. Any error in HSE06's gap passes into these energies. So this capture's relaxation may include a step from one well to another, which one pair of parabolas doesn't describe, and no phonon energy, Huang–Rhys factor, barrier or width is given. This capture is at the level (0/−1), 2.89 eV above the valence-band top and 4.36 eV below the conduction-band bottom. That isn't among the levels above, since the state at a charge of −1 misses being stable by 0.24 eV where it comes nearest. In that state, it has 4 O at 2.07 to 2.27 Å, where Si had 4 O at 1.62 Å, and lies 0.7 Å off the site, and one O atom has moved 1.3 Å away from the defect's site, and two O have formed a bond of 1.43 Å.", "The charge +2 is stable by only 0.07 eV, which is within this method's error, so it may not be stable at all. HSE06 often makes so wide a gap too narrow, by a few tenths of an eV or, in the widest, by over 2 eV, so levels may lie further from one edge or both than is given, and one just inside the true gap may be missed.", "The search can miss holes that are trapped on separate anions, and the hybrid was given a further start for them only where its notes say so, on one choice of atoms. So a state with several holes may lie lower than any here, by some tenths of an eV or more, which would move or add levels on the valence band's side.", "At a charge of +3, some of the holes are in a bond between the host's own O atoms. In HSE06 the lowest such bond that we found in the perfect crystal, calculated likewise, has its own level (+2/0) 0.07 eV below the valence-band top. To move two of the defect's holes into one far away would cost 2.50 eV at +3. The perfect crystal wasn't tried with several such bonds, which may attract each other, so a level at which a second one forms may still be the host's.", "This Na has no valence electron left to give once the defect's charge is −3, so at +1 and +3 the further holes are on the host's atoms."], "on DD-RSH-CAM": ["Our DFT code then relaxed the perfect cell and eleven of the defect's structures in DD-RSH-CAM, on the same lattice. The perfect cell's atoms moved by up to 0.01 Å, which gained 0.30 eV, and the defect's structures were given the same moves beforehand. The valence-band top and the gap of 8.89 eV are DD-RSH-CAM's by our DFT code for the crystal's own cell, whose atoms were relaxed likewise, but on a k-mesh and with its symmetry kept. That narrowed the gap by 0.03 eV. DD-RSH-CAM's share of exact exchange falls from 100% at short range to 27% at long range, which is the inverse of the crystal's electronic permittivity, and is half way between at 0.3 Å. Where a band edge is made of d levels whose shell isn't full, DD-RSH-CAM's gap can be far too wide: by 1 to 3 eV in the monoxides from MnO to NiO (Liu et al., 2020, J. Phys.: Condens. Matter 32, 015502). In our tests it is 0.7 eV too wide in TiO₂, whose shell is empty, and in LiCoO₂, whose cobalt has no moment, it is 6.5 eV where HSE06 gives 4.2.", "At each structure's end our DFT code searched for a lower electronic state, with the net spin free. The atoms were held in that search, so it can miss a state that is lower only once they have moved. For the states that count it found none more than 0.03 eV lower.", "At a charge of −1 the defect was also relaxed from the structure and spin that it first had in HSE06, which gave no clearly lower state that it holds tightly. At a charge of −2 the defect was also relaxed from the structure and spin that it first had in HSE06, which gave no clearly lower state that it holds tightly.", "With r²SCAN, VASP also relaxed the states that are stable or nearly so in a larger supercell, of 252 atoms whose images lie 14.5 Å apart, and corrected them likewise. That changed their energies by +0.06 eV at +3, −0.04 eV at +2, −0.05 eV at +1, −0.13 eV at 0, +0.02 eV at −1, +0.02 eV at −2 and 0.00 eV at −3. DD-RSH-CAM wasn't run in that cell, and its energies at those charges are given the same changes. A still larger cell might move a level by up to as much again, either way. Any other charge takes the change of the nearest one that was repeated.", "As the Fermi level rises through the gap, the defect's charge goes from +3 to +2, then +1, then 0, then −2, then −3. (+3/+2) lies 2.09 eV above the valence-band top and 6.80 eV below the conduction-band bottom. (+2/+1) lies 2.31 eV above the valence-band top and 6.58 eV below the conduction-band bottom. (+1/0) lies 2.78 eV above the valence-band top and 6.11 eV below the conduction-band bottom. (0/−2) lies 3.68 eV above the valence-band top and 5.22 eV below the conduction-band bottom. It takes more than one electron at once (negative U), and there the charge −1 lies 0.27 eV higher. (−2/−3) lies 3.68 eV above the valence-band top and 5.21 eV below the conduction-band bottom.", "Counting from the valence-band top, the study from r²SCAN's energies, in HSE06's gap of 7.2 eV, has (+3/+2) at 0.88 eV; (+2/+1) at 1.24 eV; (+1/0) at 1.73 eV; (0/−2) at 2.44 eV; (−2/−3) at 2.67 eV. That puts (+3/+2) 6.37 eV, (+2/+1) 6.00 eV, (+1/0) 5.51 eV, (0/−2) 4.81 eV and (−2/−3) 4.58 eV below HSE06's conduction-band bottom.", "At a charge of −3, it has 4 O at 1.96 Å, where Si had 4 O at 1.61 Å. At a charge of −2, with one unpaired electron and 75% of the atoms' spin on one O, it has 4 O at 1.95 to 2.00 Å, where Si had 4 O at 1.61 Å. At a charge of 0, with one unpaired electron and 67% of the atoms' spin on one O, it has 4 O at 1.95 to 2.26 Å, where Si had 4 O at 1.61 Å (of which 2 O are now 2.47 to 2.74 Å away), and lies 1.4 Å off the site, and one O atom has moved 1.4 Å off its site, and two O have formed a bond of 1.29 Å. At a charge of +1, with two unpaired electrons and 74% of the atoms' spin on two O, it has 5 O at 1.99 to 2.38 Å, where Si had 4 O at 1.61 Å (of which 1 O is now 2.67 Å away), and lies 1.5 Å off the site, and one O atom has moved 1.4 Å off its site, and two O have formed a bond of 1.29 Å. At a charge of +2, with one unpaired electron and 80% of the atoms' spin on one O, it has 5 O at 2.03 to 2.22 Å, where Si had 4 O at 1.61 Å (of which 1 O is now 2.84 Å away), and lies 1.7 Å off the site, and one O atom has moved 1.5 Å towards the defect's site, and two O have formed a bond of 1.38 Å.", "The defect's own relaxation in DD-RSH-CAM gained 0.20 eV at +3, 0.32 eV at +2, 0.23 eV at +1, 0.13 eV at 0, 0.13 eV at −1, 0.10 eV at −2 and 0.03 eV at −3.", "The following capture's numbers are only for information, and aren't settled, since one of its two states isn't counted as stable. At a charge of 0 the defect can capture an electron from the conduction-band bottom, which frees 4.94 eV. Of that relaxation, 0.32 eV is the correction for the cell's size, mostly for the ions' polarisation beyond it. The motion and its forces are only those within the cell. An atom moves by 1.5 Å or more, even to the nearest copy of the final structure. That makes the band 0.80 eV wide at half its height in the cold, and 1.13 eV at 300 K. The two states' parabolas cross 0.05 eV up, which is the classical barrier to capture without light. Any error in DD-RSH-CAM's gap passes into these energies. This capture is at the level (0/−1), 3.95 eV above the valence-band top and 4.94 eV below the conduction-band bottom. That isn't among the levels above, since the state at a charge of −1 misses being stable by 0.27 eV where it comes nearest. In that state, with two unpaired electrons and 76% of the atoms' spin on two O, it has 4 O at 1.97 to 2.07 Å, where Si had 4 O at 1.61 Å, and lies 0.4 Å off the site.", "The charge +2 is stable by only 0.11 eV, which is within this method's error, so it may not be stable at all.", "The search didn't go past a charge of +3, at which two O are bonded to each other. Such a state can often take a further hole, so a higher charge may be stable.", "The search can miss holes that are trapped on separate anions, and the hybrid was given a further start for them only where its notes say so, on one choice of atoms. So a state with several holes may lie lower than any here, by some tenths of an eV or more, which would move or add levels on the valence band's side.", "At a charge of +3 or +2, some of the holes are in a bond between the host's own O atoms. In DD-RSH-CAM the lowest such bond that we found in the perfect crystal, calculated likewise, has its own level (+2/0) 0.98 eV above the valence-band top. To move two of the defect's holes into one far away would cost 2.44 eV at +3 and 3.14 eV at +2. The perfect crystal wasn't tried with several such bonds, which may attract each other, so a level at which a second one forms may still be the host's."]}, "run_times": ["HSE06 single point, with a search for lower states, in our DFT code, 2 runs (96 atoms): 272 to 826 s each on 8 vCPUs (AMD EPYC, Intel Xeon).", "HSE06 relaxation, with a search for lower states, in our DFT code, 14 runs (96 atoms): 402 to 3,869 s each on 8 vCPUs (AMD EPYC, Intel Xeon).", "HSE06 band edges of the host in our DFT code (12 atoms): 18 s on 16 vCPUs (AMD EPYC).", "HSE06 relaxation of the host's own cell in our DFT code (12 atoms): 39 s on 8 vCPUs (AMD EPYC).", "HSE06 band edges of the host in our DFT code (12 atoms): 88 s on 8 vCPUs (Intel Xeon).", "DD-RSH-CAM single point, with a search for lower states, in our DFT code, 2 runs (96 atoms): 1,986 to 2,732 s each on 8 vCPUs (Intel Xeon).", "DD-RSH-CAM relaxation, with a search for lower states, in our DFT code, 13 runs (96 atoms): 1,514 to 13,754 s each on 8 vCPUs (AMD EPYC, Intel Xeon).", "DD-RSH-CAM band edges of the host in our DFT code (12 atoms): 33 s on 16 vCPUs (AMD EPYC).", "DD-RSH-CAM relaxation of the host's own cell in our DFT code (12 atoms): 637 s on 8 vCPUs (Intel Xeon).", "DD-RSH-CAM band edges of the host in our DFT code (12 atoms): 148 s on 8 vCPUs (Intel Xeon).", "HSE06 single point of a reference in our DFT code, 2 runs (1 to 2 atoms): 11 to 18 s each on 8 vCPUs (AMD EPYC).", "r²SCAN single point, with a search for lower states, in our DFT code, 7 runs (96 atoms): 97 to 402 s each on 8 vCPUs (AMD EPYC, Intel Xeon).", "r²SCAN single point of a reference in our DFT code, 2 runs (1 to 2 atoms): 3 to 4 s each on 8 vCPUs (AMD EPYC).", "G₀W₀ of the host in our DFT code (12 atoms): 10 s on 16 vCPUs (AMD EPYC).", "G₀W₀ of a doped supercell in our DFT code, 3 runs (96 atoms): 99 to 119 s each on 16 vCPUs (AMD EPYC)."]}